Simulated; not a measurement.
{"formula": "CaMgCu", "space_group": "P-62m", "property": "orbital make-up of the electronic states", "method": {"name": "r²SCAN, with Löwdin's projections of the states", "program": "our DFT code", "known_error": "In our tests on 61 crystals, our DFT code and VASP agreed within 0.05 eV on a centre and 1 point on a share nine times in ten, but another choice of orbitals often changes a share by 10 to 60% of itself, and typically moves a centre by 0.1 eV, or by 0.3 for an early metal's d and 0.7 for a metal's p."}, "notes": ["Our DFT code projects the states on free atoms' orbitals, made orthogonal by Löwdin's method, and our own script averages over energy, so counts and shares are approximate.", "A shell's centre is the mean energy of the middle 80% of its filled states, over all its element's atoms, and its marks are the means around their 10% and 90% points. Its count includes its share of the bonds, so a formally empty shell has one too.", "Energies are from the Fermi level, and states are counted down to −12 eV. A shell may have gaps between its marks, so its centre is a mean and needn't be a level. Weight in a distant band can pull a mark far out, and the centre too.", "Densities of states are of both spins, and are converged to about 5%, except beside narrow peaks and in dips. Those at the Fermi level are averaged over about 0.1 eV, so beside a steep edge they take in its tail.", "The empty d shell of Ca is projected on for the shares, and not for the counts.", "The d shell of Ca is wide enough to take in part of the neighbours' states, so its weight at the Fermi level can be too high."], "caution": "Some of these results are doubtful; see the notes after them.", "values": {"filled_shells": {"Cu 3d": {"electrons_per_atom": 9.9, "centre_eV": -2.98, "lower_mark_eV": -3.2, "upper_mark_eV": -2.8}}, "states_at_the_fermi_level_per_eV_per_atom": 0.53, "mean_states_per_eV_per_atom_in_ranges_from_the_fermi_level": {"−1.5 to 0 eV": 0.41, "−0.3 to 0 eV": 0.48, "0 to 0.3 eV": 0.65, "0 to 1.5 eV": 0.58}, "shares_at_the_fermi_level_percent": {"Ca 3d": 35, "Cu 3d": 3, "the rest": 61}, "states_at_the_fermi_level_per_eV_per_atom_of_its_element": {"Ca 3d": 0.56, "Cu 3d": 0.052}}, "structure": {"cell": {"a": 7.489, "c": 4.198}, "sites": [["Ca", "3f", 0.4116, 0, 0], ["Mg", "3g", 0.758, 0, 0.5], ["Cu", "1a", 0, 0, 0], ["Cu", "2d", "1/3", "2/3", 0.5]], "relaxed_in": "r²SCAN", "starting_structure": "a calculated one from the Alexandria database"}, "ground_state": {"method": "r²SCAN", "program": "our DFT code", "energy_above_hull_meV_per_atom": 28, "magnetic_order": "none"}, "notes_on_the_results": {"notes": ["Within 1.5 eV of the Fermi level the density of states, per eV and atom and averaged over about 0.1 eV, is highest (0.75) at +0.40 eV. It stays above half of that from −0.68 to +1.38 eV. Within 1.5 eV of the Fermi level it is lowest (0.27) at −1.00 eV.", "The rest of the states lies in shells that aren't named, such as most elements' outer s, or in no orbital, as between the atoms. At the Fermi level it is so large that the named shells are a poor description. Most metals' empty p shells aren't projected on, so their neighbours' counts and shares take in part of that weight.", "The remaining notes are on the crystal's structure and ground state.", "Another structure of this formula, one from Alexandria in space group Pnma, lies 10 meV per atom below the crystal."]}, "run_times": {"this_property": ["Our DFT code, r²SCAN single point with density of states, 2 runs (9 atoms, 324 k-points, 1,600-point k-mesh for the density of states): 21 to 25 s each on 16 vCPUs (AMD EPYC).", "Of these, the runs added for the analysis of the shells (methods run: r²SCAN) used 5.6 vCPU-minutes.", "Of these, the runs added for the analysis of the Fermi level (methods run: r²SCAN) used 6.7 vCPU-minutes.", "A calculation may also rest on runs that weren't added for it."]}}